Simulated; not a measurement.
{"formula": "TbIrIn", "space_group": "P-62m", "property": "Bader charges", "method": {"name": "r²SCAN, with Bader's analysis of the density", "program": "our DFT code", "known_error": "In our tests on ten compounds of lanthanides with 4f in the core, our DFT code's charge on the lanthanide was 0.03 to 0.08 e higher than VASP's, and no other element's differed by more."}, "notes": ["Sites are numbered by element in the order of the structure's list, and are given only where an element's atoms differ by 0.05 e or more.", "A Bader charge is not an oxidation state: in a salt it's usually smaller, and in an alloy it also counts how the atoms share the space.", "Our own script averages the atoms' charges, and gives any maximum of the density on a bond between two like atoms of a non-metal or metalloid to those atoms.", "Electrons between the atoms, as in an electride, count as an atom's unless the density has a maximum there.", "The values leave out spin–orbit coupling.", "The remaining notes are on the crystal's structure and ground state.", "Tb is calculated as trivalent, with its 4f electrons held in the core, so their moment and levels are left out. Its PAW file is pslibrary's, regenerated with an added f projector that was set by agreement with VASP.", "The ground state's values with spin–orbit coupling are our DFT code's without it, plus the changes that VASP finds in r²SCAN, since our DFT code can't add it with our PAW files that hold 4f electrons in the core."], "structure": {"cell": {"a": 7.461, "c": 3.969}, "sites": [["Tb", "3f", 0.4071, 0, 0], ["Ir", "1a", 0, 0, 0], ["Ir", "2d", "1/3", "2/3", 0.5], ["In", "3g", 0.7448, 0, 0.5]], "relaxed_in": "r²SCAN", "starting_structure": "a calculated one from the Materials Project"}, "values": {"mean_charges_e": {"Tb": 1.58, "Ir": -1.77, "In": 0.19}, "charges_of_unlike_sites_e": {"Ir1": -1.68, "Ir2": -1.82}, "mean_basin_volumes_Å3": {"Tb": 16.8, "Ir": 27.0, "In": 20.0}}, "ground_state": {"method": "r²SCAN", "program": "our DFT code", "energy_above_hull_meV_per_atom": 0, "magnetic_order_without_4f_moments": "none"}, "run_times": {"this_property": ["Our DFT code, r²SCAN single point with Bader charges (9 atoms, 637 k-points): 40 s on 4 vCPUs (AMD EPYC)."]}}